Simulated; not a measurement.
{"formula": "Na5At4Cl", "space_group": "I4/mmm", "property": "effective masses", "method": {"name": "r²SCAN+rVV10 without spin–orbit coupling or phonons, as the bare bands' conductivity masses, averaged over each edge's carriers at 300 K", "program": "The DFT code and BoltzTraP2 26.3.1", "known_error": "Without spin–orbit coupling, masses in compounds of Tl, Pb, Bi, Po or At can be far off, and in our tests on two lead chalcogenides were about four times the measured ones or more."}, "notes": ["A carrier's mass is the harmonic mean over directions.", "The distance to the next band is the least at one k-point, among the states within 0.1 eV of the edge.", "Spin–orbit coupling on its heavy atoms can change the masses markedly.", "Spin–orbit coupling splits a degenerate valence top, and can make the holes' density-of-states mass lighter.", "Values are capped at 50 mₑ. A heavier mass is only rough, and the interpolation's noise can make it far too light.", "The remaining notes are on the crystal's structure and ground state.", "Nearly all the compounds of At from which the hull is built are copies of like elements' compounds, so a missing competing phase is likelier than usual.", "Spin–orbit coupling, left out unless a result names it, is strong in At. In our r²SCAN tests it raised four astatides' formation energies by 0.2 eV per At atom, lowered KAtF₄'s by as much, and narrowed the astatides' gaps by up to 0.9 eV.", "The gap in r²SCAN+rVV10 is typically 20 to 30% too narrow, by our tests.", "With spin–orbit coupling a gap in r²SCAN+rVV10 is usually too narrow, so it needn't be nearer the real one than the gap without."], "caution": "Some of these results are doubtful; see the notes after them.", "structure": {"cell": {"a": 4.566, "c": 31.992}, "sites": [["Na", "2a", 0, 0, 0], ["Na", "4e", 0, 0, 0.2014], ["Na", "4e", 0, 0, 0.4133], ["At", "4e", 0, 0, 0.0971], ["At", "4e", 0, 0, 0.3039], ["Cl", "2b", 0, 0, 0.5]], "relaxed_in": "r²SCAN+rVV10", "starting_structure": "a guess, made by putting other elements into another crystal's structure, with its cell estimated from like compounds, by learned potentials and a fit to DFT's volumes"}, "values": {"electron_mass_mₑ": 0.24, "electron_masses_by_direction_mₑ": {"in the ab plane": 0.24, "along c": 0.25}, "electron_density_of_states_mass_mₑ": 0.24, "effective_density_of_conduction_states_at_300_K_per_cm3": 2.9e+18, "conduction_bottom_at": "Γ", "distance_to_the_next_conduction_band_eV": 1.08, "hole_mass_mₑ": 1.5, "hole_masses_by_direction_mₑ": {"in the ab plane": 1.0, "along c": "over 50"}, "hole_density_of_states_mass_mₑ": 5.0, "effective_density_of_valence_states_at_300_K_per_cm3": 2.8e+20, "valence_top_at": "Γ", "distance_to_the_next_valence_band_eV": 0.0}, "ground_state": {"method": "r²SCAN+rVV10", "program": "dft", "energy_above_hull_meV_per_atom": 39, "magnetic_order": "none"}, "notes_on_the_results": {"notes": ["Holes, whose edge lies at Γ: 1.03 mₑ in the ab plane and 67 along c, with a harmonic mean of 1.53. Their density-of-states mass, with all bands and valleys, is 5.01 mₑ. Two bands meet at the edge, to within 5 meV.", "A check of the slopes at some points suggests that the interpolation makes the holes about 12% too heavy."]}, "run_times": {"this_property": ["r²SCAN+rVV10 single point with band energies, 3 runs (10 atoms, 25 k-points): from 19 s (bands at 1 k-point) to 32 s (bands at 30 k-points) on 4 vCPUs (Intel Xeon), summing to 77 s.", "r²SCAN+rVV10 single point with band energies, 4 runs (10 atoms, 25 k-points): from 19 s (bands at 85 k-points) to 75 s (bands at 320 k-points) on 16 vCPUs (Intel Xeon), summing to 2.8 min.", "BoltzTraP2, band interpolation and Boltzmann transport (10 atoms, 7 bands, 321 irreducible k-points): 21 s on 4 vCPUs (AMD EPYC).", "Together these used 52 vCPU-minutes."]}}